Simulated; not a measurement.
{"formula": "SrPd2Sn2", "space_group": "C2/m", "property": "Bader charges", "method": {"name": "r²SCAN, with Bader's analysis of the density", "program": "our DFT code", "known_error": "In our tests on over 100 crystals, our DFT code's and VASP's mean charges of an element differed by 0.01 e in the median, and by about 0.3 e at most, in perchlorates, where our DFT code's match a calculation with all the electrons."}, "notes": ["A Bader charge is not an oxidation state: in a salt it's usually smaller, and in an alloy it also counts how the atoms share the space.", "Our own script averages the atoms' charges, and gives any maximum of the density on a bond between two like atoms of a non-metal or metalloid to those atoms.", "Electrons between the atoms, as in an electride, count as an atom's unless the density has a maximum there.", "The values leave out spin–orbit coupling."], "caution": "The crystal's structure or ground state is in some doubt; see the notes after the results.", "values": {"mean_charges_e": {"Sr": 1.44, "Pd": -0.79, "Sn": 0.07}, "mean_basin_volumes_Å3": {"Sr": 20.1, "Pd": 23.6, "Sn": 26.1}}, "structure": {"cell": {"a": 6.489, "b": 7.091, "c": 5.896, "beta": 118.18}, "sites": [["Sr", "2a", 0, 0, 0], ["Pd", "4h", 0, 0.2055, 0.5], ["Sn", "4i", 0.388, 0, 0.71]], "relaxed_in": "r²SCAN", "starting_structure": "a calculated one from the Alexandria database"}, "ground_state": {"method": "r²SCAN", "program": "our DFT code", "energy_above_hull_meV_per_atom": 11, "magnetic_order": "none"}, "notes_on_the_results": {"notes": ["The remaining notes are on the crystal's structure and ground state.", "The crystal lies 11 meV per atom above another structure of this formula, one from OQMD in space group P2_1/m."]}, "run_times": {"this_property": ["Our DFT code, r²SCAN single point with Bader charges (5 atoms, 800 k-points): 53 s on 4 vCPUs (Intel Xeon)."]}}